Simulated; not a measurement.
{"formula": "Eu2Sn2O7", "space_group": "Fd-3m", "property": "Mössbauer parameters", "of": {"nucleus": "151Eu"}, "method": {"name": "r²SCAN", "program": "dft", "known_error": "In our tests its isomer shifts missed 26 measured ones by 1.3 mm/s on average, of a range of 14."}, "notes": ["The parameters are for atoms at rest. Velocities are for the γ ray of 21.54 keV. The coupling is eQVzz, for the ground level's tabulated quadrupole moment Q of +903 mb (Stone, IAEA, INDC(NDS)-0833, 2021).", "The isomer shift is against EuF₃, from the density at the nucleus by a straight line that is fitted to the measured shifts of 26 sites. It spreads the shifts of Eu(II) about half as widely again as they are measured. For Eu(III) it has held only in oxides and a fluoride. Beside Cl and Br, r²SCAN left that ion partly divalent, and its shift 4 mm/s too low. We haven't compared this nucleus's calculated couplings with measured ones.", "Spin–orbit coupling is left out, which can move the gradients at and beside Eu and Sn. In our tests it moved some heavy elements' by next to nothing, and Bi's in Bi₂Se₃ by over half.", "The gradients are those of the magnetic state, whose order, uneven filling of the orbitals or slight distortion can give a site a gradient or an asymmetry that the structure's symmetry forbids.", "The remaining notes are on the crystal's structure and ground state.", "r²SCAN puts Eu's filled 4f levels too high, which narrows the gap of a compound of divalent Eu or closes it, and its volume can be 5% too small. It also binds trivalent Eu too weakly, by about 0.6 eV for each Eu atom beyond its usual error, in our test against measurement.", "Beside the open 4f shell of trivalent Ce, Eu or Yb, the gap in r²SCAN usually opens at the 4f levels, and was 4 to 8 times too narrow in our tests on five oxides.", "r²SCAN can choose the wrong magnetic order, or give one to a crystal that really has none."], "caution": "The crystal's structure or ground state is in some doubt; see the notes after the results.", "structure": {"origin_choice": 2, "cell": {"a": 10.507}, "sites": [["Eu", "16c", 0, 0, 0], ["Sn", "16d", 0.5, 0.5, 0.5], ["O", "8a", 0.125, 0.125, 0.125], ["O", "48f", 0.4153, 0.125, 0.125]], "relaxed_in": "r²SCAN", "starting_structure": "a calculated one from the Materials Project"}, "values": {"sites": {"Eu": {"isomer_shift_mm_per_s": 0.7, "quadrupole_coupling_mm_per_s": null}}}, "ground_state": {"method": "r²SCAN", "program": "dft", "energy_above_hull_meV_per_atom": 0, "magnetic_order": "ferromagnetic"}, "notes_on_the_results": {"notes": ["At Eu the calculation gives a quadrupole coupling eQVzz of −16.86 mm/s, from Vzz = −13.4 along ⟨111⟩ (towards a neighbouring O) and η = 0, with Vzz in 10²¹ V/m².", "No quadrupole coupling is given as a value, since the f shell isn't half full, and this calculation can't be relied on for which of its orbitals are filled.", "No hyperfine field is given, since in our tests at Eu and Gd its contact part was 3 to 8 times the whole measured field.", "The remaining notes are on the crystal's structure and ground state.", "Its Eu has a moment of about 6 μB, which marks it as trivalent, or nearly so. The real trivalent ion has no moment in its ground state, since its orbital moment, which is left out here, cancels its spin. r²SCAN also puts its one empty majority-spin 4f level at or just above the Fermi level, which closes any real gap or makes it far too narrow."]}, "run_times": {"this_property": ["r²SCAN single point with electric field gradients (22 atoms, 128 k-points, spin-polarised): 48 s on 4 vCPUs (AMD EPYC)."]}}